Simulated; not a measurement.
{"formula": "TiFe6Ga6", "space_group": "Immm", "property": "electric field gradients and quadrupole couplings", "method": {"name": "r²SCAN", "program": "dft", "known_error": "In our tests on 74 crystals, none a known magnet or with a U, 83 quadrupole couplings lay typically 10% from the measured ones, but small ones can be far off, and in four salts with nearly degenerate d orbitals Fe's Mössbauer splittings were mostly 1.6 to 3 times too large."}, "notes": ["The gradients are for atoms at rest. Vzz is the tensor's principal value of largest size. A coupling is the size of eQVzz/h, for the isotope's tabulated quadrupole moment Q (Stone, IAEA, INDC(NDS)-0833, 2021). A site's number counts its element's sites in the structure's order.", "The gradients are those of the magnetic state, whose order, uneven filling of the orbitals or slight distortion can give a site a gradient or an asymmetry that the structure's symmetry forbids. Where it makes a site's atoms differ, the largest is given. An NQR line leaves out the hyperfine field of that order, which would split it.", "The remaining notes are on the crystal's structure and ground state.", "r²SCAN can give a metal moments that are too large, or that the real one lacks, and can choose the wrong order."], "caution": "Some of these results are doubtful; see the notes after them.", "values": {"sites": {"Ti": {"Vzz_1e21_V_per_m2": -2.87, "asymmetry": 0.02, "isotope": "49Ti", "quadrupole_coupling_size_MHz": 17.2, "highest_NQR_line_MHz": 3.68}, "Fe1": {"Vzz_1e21_V_per_m2": -7.14, "asymmetry": 0.53}, "Fe2": {"Vzz_1e21_V_per_m2": -6.82, "asymmetry": 0.5}, "Ga1": {"Vzz_1e21_V_per_m2": 8.96, "asymmetry": 0.08, "Vzz_axis": "along b (towards a neighbouring Ti)", "isotope": "69Ga", "quadrupole_coupling_size_MHz": 37.1, "highest_NQR_line_MHz": 18.6}, "Ga2": {"Vzz_1e21_V_per_m2": -12.2, "asymmetry": 0.56, "Vzz_axis": "along b", "isotope": "69Ga", "quadrupole_coupling_size_MHz": 50.3, "highest_NQR_line_MHz": 26.4}, "Ga3": {"Vzz_1e21_V_per_m2": -11.1, "asymmetry": 0.64, "Vzz_axis": "along b", "isotope": "69Ga", "quadrupole_coupling_size_MHz": 45.8, "highest_NQR_line_MHz": 24.4}}}, "structure": {"cell": {"a": 4.955, "b": 8.415, "c": 8.537}, "sites": [["Ti", "2a", 0, 0, 0], ["Fe", "4h", 0, 0.2555, 0.5], ["Fe", "8k", 0.25, 0.25, 0.25], ["Ga", "4g", 0, 0.3203, 0], ["Ga", "4i", 0, 0, 0.3378], ["Ga", "4j", 0.5, 0, 0.172]], "relaxed_in": "r²SCAN", "starting_structure": "a calculated one, made by putting other elements into a structure from the Materials Project or the Crystallography Open Database and relaxing it with the learned potential PET-OMat"}, "ground_state": {"method": "r²SCAN", "program": "dft", "energy_above_hull_meV_per_atom": 0, "magnetic_order": "ferromagnetic"}, "notes_on_the_results": {"notes": ["By Löwdin's projections, Ga1's p orbital along the axis of Vzz holds 0.69 electrons, and the two across it 0.87 each on average; Ga2's p orbital along the axis of Vzz holds 1.01 electrons, and the two across it 0.71 each on average; Ga3's p orbital along the axis of Vzz holds 1.02 electrons, and the two across it 0.78 each on average. These counts move charge from anions to cations, so they compare only between sites with like neighbours, and to about 0.03 electron. In our tests such counts followed large changes of a gradient, but not always those of about 10%.", "At Ti, Fe1 and Fe2, a coarser mesh of k-points may change the gradient by up to a quarter, or by 0.04 × 10²¹ V/m² where it is small."]}, "run_times": {"this_property": ["r²SCAN single point with electric field gradients, 2 runs (13 atoms, spin-polarised): 50 s (500 k-points) and 90 s (1,215 k-points) on 16 vCPUs (AMD EPYC).", "r²SCAN single point (13 atoms, 576 k-points, spin-polarised): 60 s on 16 vCPUs (AMD EPYC).", "Together these used 53 vCPU-minutes."]}}